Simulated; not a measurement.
{"formula": "Ba5In4Te4S7", "space_group": "Imm2", "property": "phonon spectrum", "method": {"name": "harmonic phonons by finite displacements in r²SCAN+rVV10", "program": "The DFT code for the forces and phonopy 4.13 for the interpolation, with our own scripts for the force constants and sums", "known_error": "In our tests of r²SCAN on insulators without moments, the highest optical frequency at Γ, without any longitudinal shift, was typically 1.3% from the measured one (91 crystals) and the entropy at 298 K 1.2% (62), with nine in ten within about 6 and 4%, but one soft polar mode was 30% too low."}, "notes": ["The force constants are from frozen waves at 5 distinct wavevectors, on a superlattice that is at least 8 Å across.", "The LO–TO splitting is from Born charges and ε∞ found by perturbation theory with r²SCAN.", "The optical frequencies at Γ are without the shift of the longitudinal modes.", "On a superlattice under 10 Å across the displacements may be off by 5% or more, since it has few of the long waves on which they rest.", "The sums over the modes are given whether or not the crystal survives to each temperature, and leave out anharmonicity and thermal expansion.", "An instability between the calculated wavevectors could be missed, as could a weak one to a uniform strain.", "The Debye temperature is that of a Debye spectrum with the same mean frequency, and can lie far from the usual one, which rests on the sound waves.", "The dispersion's lines are in the reciprocal axes of the conventional cell, and run from Γ up to the wave that doubles the primitive cell. A point with * is interpolated, which is least sure for the lowest branches, and can make a real mode imaginary. At ζ = 0 the longitudinal modes have their shift for that direction. On a superlattice under 10 Å across, a low mode with * can be off by half or more, as one was in our test of HfVGe.", "Wavevectors q are in the reciprocal axes of the conventional cell. After ≡ comes the shortest equivalent one.", "The values leave out spin–orbit coupling.", "The remaining notes are on the crystal's structure and ground state.", "The gap in r²SCAN+rVV10 is typically 20 to 30% too narrow, by our tests."], "structure": {"cell": {"a": 4.391, "b": 39.104, "c": 7.361}, "sites": [["Ba", "2a", 0, 0, 0], ["Ba", "4d", 0, 0.1134, 0.1506], ["Ba", "4d", 0, 0.1846, 0.6505], ["In", "4d", 0, 0.302, 0.6298], ["In", "4d", 0, 0.4458, 0.0092], ["Te", "4d", 0, 0.0893, 0.6524], ["Te", "4d", 0, 0.2407, 0.0633], ["S", "2b", 0, 0.5, 0.1831], ["S", "4d", 0, 0.3418, 0.8835], ["S", "4d", 0, 0.3474, 0.3977], ["S", "4d", 0, 0.4476, 0.6744]], "relaxed_in": "r²SCAN+rVV10", "starting_structure": "a measured one from the Crystallography Open Database"}, "values": {"has_imaginary_modes": false, "highest_frequency_cm-1": 356, "optical_frequencies_at_gamma_cm-1": [20, 32, 32, 37, 45, 48, 49, 49, 53, 53, 57, 59, 61, 63, 63, 67, 68, 73, 74, 75, 81, 82, 88, 90, 103, 104, 108, 117, 127, 150, 150, 154, 154, 158, 160, 160, 161, 161, 163, 163, 165, 171, 174, 175, 181, 182, 204, 237, 247, 259, 291, 298, 298, 301, 337, 344, 351], "highest_longitudinal_frequency_at_gamma_cm-1": 356, "frequencies_at_zone_boundary_cm-1": {"q = (0, 0, 1) ≡ (0, 1, 0)": [10, 14, 18, 20, 27, 28, 38, 39, 43, 47, 51, 53, 56, 57, 59, 62, 63, 66, 68, 73, 74, 74, 75, 77, 82, 87, 94, 104, 105, 108, 117, 127, 150, 150, 153, 154, 158, 160, 160, 161, 161, 163, 163, 165, 173, 174, 181, 182, 192, 204, 247, 248, 259, 292, 298, 298, 301, 344, 346, 356], "q = (0, 1/2, 1/2)": [27, 35, 36, 38, 40, 43, 43, 44, 46, 48, 49, 51, 55, 58, 59, 59, 64, 66, 68, 69, 70, 74, 77, 78, 83, 90, 95, 96, 102, 109, 111, 129, 150, 152, 152, 154, 156, 156, 159, 161, 161, 169, 169, 170, 170, 176, 176, 189, 198, 198, 229, 229, 264, 295, 310, 314, 326, 336, 341, 344], "q = (1/2, 0, 1/2)": [40, 42, 43, 51, 52, 56, 57, 58, 61, 62, 63, 67, 67, 68, 70, 70, 73, 76, 76, 77, 78, 86, 86, 87, 91, 92, 100, 107, 107, 109, 121, 155, 157, 159, 159, 163, 163, 164, 165, 165, 166, 180, 181, 181, 184, 186, 194, 195, 203, 204, 207, 207, 254, 288, 293, 306, 306, 328, 329, 329], "q = (1/2, 1/2, 0)": [40, 49, 49, 51, 55, 61, 61, 63, 64, 64, 66, 67, 67, 67, 70, 70, 71, 71, 74, 74, 75, 78, 81, 84, 87, 91, 97, 98, 115, 115, 118, 152, 155, 156, 157, 162, 163, 164, 165, 165, 169, 174, 174, 181, 181, 182, 182, 192, 212, 212, 217, 218, 256, 286, 289, 297, 297, 330, 333, 334]}, "dispersion_cm-1": {"(ζ, 0, 0)": {"ζ = 0": [0, 0, 0, 20, 32, 32, 37, 45, 48, 49, 49, 53, 53, 57, 59, 61, 63, 64, 67, 68, 73, 74, 75, 81, 82, 88, 90, 103, 105, 107, 117, 128, 150, 152, 154, 158, 159, 160, 160, 161, 161, 163, 165, 171, 171, 174, 175, 182, 204, 224, 237, 247, 259, 291, 298, 298, 301, 337, 344, 351], "ζ = 1/2*": [41, 48, 50, 51, 55, 60, 61, 62, 64, 64, 66, 67, 67, 67, 70, 70, 71, 71, 74, 74, 75, 78, 81, 84, 87, 91, 97, 97, 115, 115, 118, 152, 155, 156, 157, 162, 163, 164, 165, 165, 169, 174, 174, 181, 181, 182, 183, 192, 212, 212, 217, 218, 256, 286, 289, 297, 297, 330, 333, 334], "ζ = 1": [10, 14, 18, 20, 27, 28, 38, 39, 43, 47, 51, 53, 56, 57, 59, 62, 63, 66, 68, 73, 74, 74, 75, 77, 82, 87, 94, 104, 105, 108, 117, 127, 150, 150, 153, 154, 158, 160, 160, 161, 161, 163, 163, 165, 173, 174, 181, 182, 192, 204, 247, 248, 259, 292, 298, 298, 301, 344, 346, 356]}, "(0, ζ, 0)": {"ζ = 0": [0, 0, 0, 21, 32, 32, 37, 45, 48, 49, 50, 53, 53, 57, 59, 63, 63, 63, 67, 68, 73, 74, 75, 81, 82, 90, 92, 104, 105, 108, 117, 127, 150, 150, 154, 155, 158, 160, 160, 161, 161, 163, 163, 165, 173, 174, 181, 182, 193, 204, 247, 248, 259, 292, 298, 299, 301, 344, 346, 356], "ζ = 1/2*": [6, 9, 14, 18, 27, 34, 40, 41, 43, 48, 51, 53, 55, 58, 59, 63, 63, 65, 68, 69, 73, 74, 75, 79, 82, 89, 93, 104, 105, 108, 117, 127, 150, 150, 153, 155, 158, 160, 160, 161, 161, 163, 163, 165, 173, 174, 181, 182, 192, 204, 247, 248, 259, 292, 298, 299, 301, 344, 346, 356], "ζ = 1": [10, 14, 18, 20, 27, 28, 38, 39, 43, 47, 51, 53, 56, 57, 59, 62, 63, 66, 68, 73, 74, 74, 75, 77, 82, 87, 94, 104, 105, 108, 117, 127, 150, 150, 153, 154, 158, 160, 160, 161, 161, 163, 163, 165, 173, 174, 181, 182, 192, 204, 247, 248, 259, 292, 298, 298, 301, 344, 346, 356]}, "(0, 0, ζ)": {"ζ = 0": [0, 0, 0, 20, 32, 32, 37, 46, 48, 49, 49, 53, 53, 57, 59, 61, 63, 67, 68, 70, 74, 74, 75, 81, 82, 88, 90, 103, 105, 107, 119, 127, 150, 150, 154, 155, 158, 160, 160, 161, 161, 163, 163, 165, 171, 175, 181, 182, 188, 204, 237, 248, 262, 291, 298, 301, 325, 337, 346, 351], "ζ = 1/2*": [27, 35, 36, 38, 41, 42, 43, 44, 46, 47, 49, 51, 55, 58, 59, 59, 66, 66, 67, 68, 71, 74, 76, 78, 83, 90, 95, 96, 102, 109, 111, 129, 150, 152, 152, 154, 156, 156, 159, 161, 162, 169, 169, 170, 170, 176, 176, 189, 198, 198, 229, 229, 264, 295, 310, 314, 326, 336, 341, 344], "ζ = 1": [10, 14, 18, 20, 27, 28, 38, 39, 43, 47, 51, 53, 56, 57, 59, 62, 63, 66, 68, 73, 74, 74, 75, 77, 82, 87, 94, 104, 105, 108, 117, 127, 150, 150, 153, 154, 158, 160, 160, 161, 161, 163, 163, 165, 173, 174, 181, 182, 192, 204, 247, 248, 259, 292, 298, 298, 301, 344, 346, 356]}}, "density_of_states": {"bin_width_cm-1": 20, "percent_of_modes": [0, 4, 14, 19, 10, 5, 1, 8, 14, 7, 4, 2, 1, 0, 4, 3, 4, 1]}, "mean_frequency_cm-1": 138, "mean_frequency_by_element_cm-1": {"Ba": 82, "In": 124, "Te": 94, "S": 211}, "debye_temperature_of_the_mean_frequency_K": 265, "widest_gap_cm-1": 22, "branch_groups": [{"branches": 53, "range_cm-1": [0, 264], "kinetic_energy_percent": {"S": 29, "Ba": 28, "Te": 23, "In": 21}}, {"branches": 7, "range_cm-1": [286, 356], "kinetic_energy_percent": {"S": 84, "In": 16}}], "zero_point_energy_meV_per_atom": 25.7, "vibrational_free_energy_meV_per_atom": {"50 K": 24, "100 K": 18, "200 K": -8, "298 K": -45, "600 K": -202, "1000 K": -469}, "vibrational_entropy_J_per_K_mol_atoms": {"50 K": 7.2, "100 K": 17.3, "200 K": 31.4, "298 K": 40.7, "600 K": 57.7, "1000 K": 70.3}, "isochoric_heat_capacity_J_per_K_mol_atoms": {"50 K": 10.9, "100 K": 17.9, "200 K": 22.5, "298 K": 23.8, "600 K": 24.6, "1000 K": 24.8}, "isochoric_specific_heat_at_298_K_J_per_g_K": 0.253, "mean_on_site_force_constant_N_per_m": {"Ba": 64, "In": 147, "Te": 86, "S": 96}, "rms_displacement_along_one_axis_at_298_K_Å": {"Ba": 0.117, "In": 0.117, "Te": 0.126, "S": 0.119}, "rms_displacement_along_one_axis_at_0_K_Å": {"Ba": 0.042, "In": 0.042, "Te": 0.044, "S": 0.056}, "rms_displacement_by_axis_at_298_K_Å": {"Ba": {"a": 0.102, "b": 0.122, "c": 0.125}, "In": {"a": 0.109, "b": 0.121, "c": 0.121}, "Te": {"a": 0.104, "b": 0.12, "c": 0.149}, "S": {"a": 0.122, "b": 0.122, "c": 0.113}}}, "ground_state": {"method": "r²SCAN+rVV10", "program": "dft", "energy_above_hull_meV_per_atom": 1, "magnetic_order": "none"}, "notes_on_the_results": {"notes": ["The zone's boundary is listed only where a wave doubles the cell. The softest mode there has 36% of its kinetic energy on Ba, 33% on Te, 21% on In and 10% on S, and moves the atoms mostly along c."]}, "run_times": {"this_property": ["r²SCAN+rVV10 single point, 162 runs: from 36 s (20 atoms, 120 k-points) to 2.2 min (40 atoms, 60 k-points) on 16 vCPUs (AMD EPYC), summing to 3.8 h.", "r²SCAN DFPT permittivity and Born charges with their ground state (20 atoms, 40 k-points, 360-point k-mesh for the density and further k-points of its own for the field's response): 5.7 min on 16 vCPUs (Intel Xeon).", "phonopy, phonon spectrum and thermal properties from given force constants (20 atoms): 6 s on 4 vCPUs (AMD EPYC).", "phonopy, phonon density of states from given force constants (20 atoms): 3 s on 4 vCPUs (AMD EPYC).", "phonopy, phonon dispersion from given force constants (20 atoms): 2 s on 4 vCPUs (AMD EPYC).", "Together these used 62 vCPU-hours."]}}